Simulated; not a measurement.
{"formula": "PtS2Cl2", "space_group": "C2/m", "property": "band gap", "method": {"name": "HSE06, without phonons or spin–orbit coupling, but for the values that name the coupling", "program": "dft", "known_error": "We have no test on such crystals, and in our tests on nine compounds of Pd, Pt or Ir without moments, none an oxide, fluoride or chloride, HSE06 missed the measured gap by 0.3 eV on average, either way."}, "notes": ["The change that spin–orbit coupling makes to the gap is from HSE06 made self-consistent with it.", "Coordinates of k are in the reciprocal axes of the conventional cell."], "values": {"band_gap_eV": 1.44, "gap_type": "direct", "valence_top_at": "zone-boundary point k = (0, 0, 0.5)", "conduction_bottom_at": "zone-boundary point k = (0, 0, 0.5)", "least_direct_gap_eV": 1.44, "band_gap_with_spin_orbit_eV": 1.49, "gap_type_with_spin_orbit": "indirect, but nearly direct", "least_direct_gap_with_spin_orbit_eV": 1.5}, "structure": {"cell": {"a": 13.406, "b": 3.593, "c": 4.347, "beta": 98.49}, "sites": [["Pt", "2a", 0, 0, 0], ["S", "4i", 0.4458, 0, 0.3007], ["Cl", "4i", 0.166, 0, 0.2509]], "relaxed_in": "r²SCAN+rVV10", "starting_structure": "a guess, made by putting other elements into another crystal's structure, and relaxing or resizing it with learned potentials"}, "ground_state": {"method": "r²SCAN+rVV10", "program": "dft", "energy_above_hull_meV_per_atom": 0, "band_gap_eV": 0.93, "band_gap_with_spin_orbit_eV": 0.97, "magnetic_order": "none"}, "notes_on_the_results": {"notes": ["The valence bands are as high at the zone-boundary point k = (1, 0, −0.5), to within 0.01 eV."]}, "run_times": {"this_property": ["HSE06 single point with band energies, 2 runs (5 atoms): 8 s (36 k-points, bands at 3 k-points) and 12 s (162 k-points, bands at 8 k-points) on 16 vCPUs (AMD EPYC).", "HSE06+SOC single point with band energies (5 atoms, 36 k-points, bands at 3 k-points): 24 s on 16 vCPUs (AMD EPYC).", "Together these used 12 vCPU-minutes."]}}